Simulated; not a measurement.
{"formula": "K3Pm2TbS6", "space_group": "C2/m", "property": "band gap", "method": {"name": "HSE06, without phonons or spin–orbit coupling", "program": "our DFT code", "known_error": "In our tests on six semiconductors with 4f electrons in the core, HSE06's gap was narrower than the measured one, mostly an edge of absorption, by 0.35 eV on average and by up to 0.6."}, "notes": ["HSE06's band edges were sought on its k-mesh, at points where the ground state's bands lie at or near their edges, and where its own levels pointed to a narrower gap. So a place that symmetry doesn't fix is usually taken from those bands, and is only rough.", "Real 4f levels can lie within the gap, and absorb light below it.", "Coordinates of k are in the reciprocal axes of the conventional cell.", "The remaining notes are on the crystal's structure and ground state.", "Pm and Tb are calculated as trivalent, with their 4f electrons held in the core, so those moments and levels are left out. Their PAW files are pslibrary's, regenerated with an added f projector that was set by agreement with VASP."], "values": {"band_gap_eV": 3.15, "gap_type": "indirect", "valence_top_at": "Γ", "conduction_bottom_at": "zone-boundary point k = (0, 1, 0)", "least_direct_gap_eV": 3.51, "least_direct_gap_at": "near k = (0, 0.89, 0)"}, "structure": {"cell": {"a": 7.111, "b": 12.316, "c": 7.655, "beta": 108.05}, "sites": [["K", "2a", 0, 0, 0], ["K", "4g", 0, 0.3326, 0], ["Pm", "4h", 0, 0.1666, 0.5], ["Tb", "2d", 0, 0.5, 0.5], ["S", "4i", 0.2419, 0, 0.7081], ["S", "8j", 0.2331, 0.3362, 0.708]], "relaxed_in": "r²SCAN+rVV10", "starting_structure": "a calculated one from the Alexandria database"}, "ground_state": {"method": "r²SCAN+rVV10", "program": "our DFT code", "energy_above_hull_meV_per_atom": 2, "band_gap_eV": 2.55, "magnetic_order_without_4f_moments": "none"}, "run_times": {"this_property": ["Our DFT code, HSE06 single point with band energies (12 atoms, 30 k-points, bands at 5 k-points): 3.4 min on 16 vCPUs (Intel Xeon)."]}}